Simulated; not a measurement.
{"formula": "Sc2MgPd4Sn", "space_group": "R-3m", "property": "electric field gradients and quadrupole couplings", "method": {"name": "r²SCAN", "program": "our DFT code", "known_error": "In our tests on 74 crystals, 83 quadrupole couplings of various elements lay typically 10% from the measured ones, and within 25% four times in five, though small ones can be far off."}, "notes": ["The gradients are for atoms at rest. Vzz is the tensor's principal value of largest size. A coupling is the size of eQVzz/h, for the isotope's tabulated quadrupole moment Q (Stone, IAEA, INDC(NDS)-0833, 2021). A site's number counts its element's sites in the structure's order.", "Spin–orbit coupling is left out, which can move the gradients at and beside Sn. In our tests it moved some heavy elements' by next to nothing, and Bi's in Bi₂Se₃ by over half."], "caution": "Some of these results are doubtful; see the notes after them.", "structure": {"cell": {"a": 4.583, "c": 22.628}, "sites": [["Sc", "6c", 0, 0, 0.25], ["Mg", "3a", 0, 0, 0], ["Pd", "6c", 0, 0, 0.1226], ["Pd", "6c", 0, 0, 0.3728], ["Sn", "3b", 0, 0, 0.5]], "relaxed_in": "r²SCAN", "starting_structure": "a calculated one from the Alexandria database"}, "values": {"sites": {"Sc": {"Vzz_1e21_V_per_m2": -0.08, "asymmetry": 0.0, "Vzz_axis": "along c (towards a neighbouring Pd)", "isotope": "45Sc", "quadrupole_coupling_size_MHz": 0.435, "highest_NQR_line_MHz": 0.093}, "Mg": {"Vzz_1e21_V_per_m2": 0.02}, "Pd1": {"Vzz_1e21_V_per_m2": 1.47, "asymmetry": 0.0, "isotope": "105Pd", "quadrupole_coupling_size_MHz": 23.4, "highest_NQR_line_MHz": 7.02}, "Pd2": {"Vzz_1e21_V_per_m2": -1.95, "asymmetry": 0.0, "isotope": "105Pd", "quadrupole_coupling_size_MHz": 31.2, "highest_NQR_line_MHz": 9.35}, "Sn": {"Vzz_1e21_V_per_m2": 0.93, "asymmetry": 0.0}}}, "ground_state": {"method": "r²SCAN", "program": "our DFT code", "energy_above_hull_meV_per_atom": 0, "magnetic_order": "none"}, "notes_on_the_results": {"notes": ["The gradient at Pd1 and Pd2 is what is left of large parts that cancel. In our repeats of gradients over 0.3 × 10²¹ V/m² that passed our other checks, our DFT code's and VASP's sizes differed by over a quarter at 3 of 36 sites of Pd and 12 of 55 of Pt.", "At Mg, Pd1, Pd2 and Sn, a coarser mesh of k-points may change the gradient by up to a quarter, or by 0.04 × 10²¹ V/m² where it is small.", "At Mg the asymmetry comes out as 0.00, and 25Mg's coupling and highest NQR line as 0.113 and 0.034 MHz. Only Vzz is given as a value, and it shows only that the gradient is near zero, since in a metal so small a one may be mostly the k-mesh's noise."]}, "run_times": {"this_property": ["Our DFT code, r²SCAN single point with electric field gradients (8 atoms, 2,916 k-points): 13 s on 16 vCPUs (AMD EPYC).", "Our DFT code, r²SCAN single point with electric field gradients (8 atoms, 1,372 k-points): 23 s on 4 vCPUs (AMD EPYC).", "Together these used 5.0 vCPU-minutes."]}}